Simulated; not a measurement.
{"formula": "Ta6TeSe2", "space_group": "C2/m", "property": "relaxed structure and formation energy", "method": {"name": "r²SCAN+rVV10", "program": "dft", "known_error": "On layered crystals in our tests, it missed measured formation enthalpies by 0.08 eV per atom and volumes by 1.9% on average. Its competing phases and elements may have used any of our builds. Put on one zero, their energies agreed within 0.13 meV per atom in nine of ten, but about one magnetic run in fifty ended in another state."}, "notes": ["A learned potential took the relaxation's first steps, and DFT finished it. No distortion of lower symmetry was looked for, except any that an order of spins or orbitals brings, so the crystal may be unstable against one.", "The values with spin–orbit coupling rest on a further run, with no atom moved. All the others leave it out.", "The hull is built from a list of measured and predicted phases of these elements, in the same method. Most of those were relaxed by a learned potential and then loosely by DFT, which in a few left the potential's cell as it was.", "In our tests the cohesive energies of 22 transition metals missed by 0.4 eV per atom on average, and a compound carries its elements' errors in proportion.", "The states at the Fermi level are averaged over about 0.1 eV.", "A label such as Ta1 counts that element's sites, in the structure's order.", "The formation energy is relative to bcc Ta, trigonal Te and trigonal Se.", "Our list of phases has no other structure of this formula, so none was compared.", "The relaxed crystal is itself among the listed phases, one from the Materials Project."], "values": {"formation_energy_eV_per_atom": -0.44, "energy_above_hull_meV_per_atom": 7, "cohesive_energy_eV_per_atom": 6.88, "band_gap_eV": 0.0, "states_at_fermi_level_per_eV_per_atom": 0.67, "unenhanced_sommerfeld_coefficient_mJ_per_K2_per_mol_of_atoms": 1.59, "density_g_per_cm3": 12.61, "volume_Å3_per_atom": 20.07, "magnetic_order": "none", "formation_energy_with_spin_orbit_eV_per_atom": -0.445, "band_gap_with_spin_orbit_eV": 0.0, "states_at_fermi_level_with_spin_orbit_per_eV_per_atom": 0.64, "dimensions_of_bonding": 2, "is_polar": false, "nearest_neighbours_Å": {"Ta–Se": 2.66, "Ta–Ta": 2.82, "Ta–Te": 2.85}, "neighbours": {"Ta1 and Ta4": "3 Se at 2.66 to 2.68 Å, 9 Ta at 2.86 to 3.40 Å and 1 Te at 2.86 to 2.88 Å", "Ta2": "13 Ta at 2.84 to 3.40 Å and 1 Te at 3.13 Å", "Ta3 and Ta6": "1 Se at 2.80 to 2.82 Å and 13 Ta at 2.82 to 3.40 Å", "Ta5": "2 Se at 2.68 and 2.69 Å, 2 Te at 2.85 Å and 9 Ta at 2.87 to 3.40 Å", "Te": "5 Ta at 2.85 to 3.13 Å", "Se1 and Se2": "5 Ta at 2.66 to 2.82 Å"}, "lowest_mixture_of_other_formulas": [{"formula": "Ta6Te3Se", "space_group": "P-1", "share_of_atoms": 0.37, "formation_energy_eV_per_atom": -0.394, "structure_is_by_analogy": true}, {"formula": "Ta2Se", "space_group": "P4/nmm", "share_of_atoms": 0.333, "formation_energy_eV_per_atom": -0.535, "structure_is_from": "the Materials Project"}, {"formula": "Ta3Se", "space_group": "P4/nmm", "share_of_atoms": 0.296, "formation_energy_eV_per_atom": -0.413, "structure_is_from": "our own calculations"}], "energy_above_that_mixture_meV_per_atom": 7}, "structure": {"cell": {"a": 14.404, "b": 4.783, "c": 10.486, "beta": 91.14}, "sites": [["Ta", "4i", 0.081, 0, 0.276], ["Ta", "4i", 0.084, 0, 0.576], ["Ta", "4i", 0.2487, 0, 0.428], ["Ta", "4i", 0.2526, 0, 0.7257], ["Ta", "4i", 0.4132, 0, 0.2729], ["Ta", "4i", 0.4176, 0, 0.5705], ["Te", "4i", 0.0884, 0, 0.8747], ["Se", "4i", 0.2445, 0, 0.1593], ["Se", "4i", 0.4197, 0, 0.8376]], "relaxed_in": "r²SCAN+rVV10", "before_relaxation": {"source": "a calculated one from the Materials Project", "space_group": "C2/m", "cell": {"a": 14.447, "b": 4.8, "c": 10.812, "beta": 91.17}, "sites": [["Ta", "4i", 0.0811, 0, 0.2826], ["Ta", "4i", 0.0839, 0, 0.5744], ["Ta", "4i", 0.2487, 0, 0.4299], ["Ta", "4i", 0.2518, 0, 0.7194], ["Ta", "4i", 0.4131, 0, 0.2785], ["Ta", "4i", 0.4175, 0, 0.5684], ["Te", "4i", 0.0876, 0, 0.8667], ["Se", "4i", 0.2444, 0, 0.1686], ["Se", "4i", 0.4196, 0, 0.8276]]}}, "notes_on_the_results": {"notes": ["Through its 0 to 2 Te and 0 to 3 Se, each Ta shares edges with 0 to 4 Ta, and corners with 4 to 8 Ta (Ta–Te/Se–Ta 57 to 128°).", "The strongest bonds, judged by their lengths, form layers, and the shortest contact between those is Te–Te at 3.69 Å.", "No lower state came from starting with parallel or opposed spins. The relaxation ended with a net 0.18 μB in its cell of 18 atoms, which counts as only a trace, so the final run had no spin."]}, "run_times": {"relaxation_and_ground_state": ["r²SCAN+rVV10 single point, 5 runs (18 atoms): from 19 s (96 k-points, light settings) to 2.0 min (96 k-points, spin-polarised, light settings) on 4 vCPUs, summing to 4.2 min.", "r²SCAN+rVV10 single point, 3 runs (18 atoms, 96 k-points, spin-polarised, light settings): 4 s each on one H100 GPU, summing to 11 s.", "r²SCAN+rVV10 single point, 2 runs (18 atoms, 96 k-points, spin-polarised, light settings): 25 to 33 s each on 16 vCPUs.", "r²SCAN+rVV10 relaxation, 2 runs (18 atoms): 54 s (288 k-points, 6 steps) and 73 s (108 k-points, spin-polarised, 8 steps) on 16 vCPUs (AMD EPYC).", "r²SCAN+rVV10 relaxation (18 atoms, 108 k-points, spin-polarised, 8 steps): 8 s on one H100 GPU.", "r²SCAN+rVV10 single point with band energies (18 atoms, 128 k-points, bands at 194 k-points): 3 s on one H100 GPU.", "r²SCAN+rVV10 single point with density of states (18 atoms, 48 k-points, 384-point k-mesh for the density of states): 29 s on 16 vCPUs (Intel Xeon).", "r²SCAN+rVV10+SOC single point with density of states (18 atoms, 48 k-points, 384-point k-mesh for the density of states): 63 s on 16 vCPUs (AMD EPYC).", "Together these used 91 vCPU-minutes and 23 s of an H100."]}}